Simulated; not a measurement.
{"formula": "Ba2MgAl", "space_group": "Imm2", "property": "relaxed structure and formation energy", "method": {"name": "r²SCAN", "program": "dft", "known_error": "On alloys and other crystals with few anions or none in our tests, it missed measured formation enthalpies by 0.05 eV per atom and volumes by 1.5% on average. Its competing phases and elements may have used any of our builds. Put on one zero, their energies agreed within 0.13 meV per atom in nine of ten, but about one magnetic run in fifty ended in another state."}, "notes": ["A learned potential took the relaxation's first steps, and DFT finished it. No distortion of lower symmetry was looked for, except any that an order of spins or orbitals brings, so the crystal may be unstable against one.", "The hull is built from a list of measured and predicted phases of these elements, in the same method. Most of those were relaxed by a learned potential and then loosely by DFT, which in a few left the potential's cell as it was.", "The states at the Fermi level are averaged over about 0.1 eV.", "A label such as Ba1 counts that element's sites, in the structure's order.", "The formation energy is relative to bcc Ba, hcp Mg and fcc Al."], "caution": "Some of these results are doubtful; see the notes after them.", "values": {"formation_energy_eV_per_atom": -0.09, "energy_above_hull_meV_per_atom": 77, "cohesive_energy_eV_per_atom": 2.43, "band_gap_eV": 0.0, "states_at_fermi_level_per_eV_per_atom": 0.52, "unenhanced_sommerfeld_coefficient_mJ_per_K2_per_mol_of_atoms": 1.24, "density_g_per_cm3": 3.63, "volume_Å3_per_atom": 37.26, "magnetic_order": "ferrimagnetic", "kind_of_order_is_decided_in_this_method": false, "net_moment_μB_per_formula_unit": 0.11, "dimensions_of_bonding": 3, "is_polar": true, "nearest_neighbours_Å": {"Mg–Al": 2.85, "Ba–Al": 3.6}, "neighbours": {"Ba1": "2 Al at 3.60 Å, 6 Ba (2 at 3.76, 2 at 4.10 and 2 at 4.31 Å) and 4 Mg at 3.80 Å", "Ba2": "4 Al at 3.68 Å, 6 Ba (2 at 3.76, 2 at 4.10 and 2 at 4.31 Å) and 4 Mg (2 at 3.99 and 2 at 4.00 Å)", "Mg": "2 Al at 2.85 Å (92° apart) and 8 Ba (4 at 3.80, 2 at 3.99 and 2 at 4.00 Å)", "Al": "2 Mg at 2.85 Å (92° apart) and 6 Ba (2 at 3.60 and 4 at 3.68 Å)"}, "lowest_mixture_of_other_formulas": [{"formula": "Ba4Al5", "space_group": "P6_3/mmc", "share_of_atoms": 0.45, "formation_energy_eV_per_atom": -0.292, "structure_is_from": "the Materials Project"}, {"formula": "BaMg2", "space_group": "P6_3/mmc", "share_of_atoms": 0.375, "formation_energy_eV_per_atom": -0.097, "structure_is_from": "the Materials Project"}, {"formula": "Ba", "share_of_atoms": 0.175}], "energy_above_that_mixture_meV_per_atom": 77}, "structure": {"cell": {"a": 4.102, "b": 5.966, "c": 12.181}, "sites": [["Ba", "2a", 0, 0, 0], ["Ba", "2b", 0, 0.5, 0.1885], ["Mg", "2a", 0, 0, 0.4061], ["Al", "2b", 0, 0.5, 0.7431]], "relaxed_in": "r²SCAN", "before_relaxation": {"source": "a calculated one from the Alexandria database", "space_group": "Imm2", "cell": {"a": 4.007, "b": 6.003, "c": 12.355}, "sites": [["Ba", "2a", 0, 0, 0], ["Ba", "2b", 0, 0.5, 0.1918], ["Mg", "2a", 0, 0, 0.4104], ["Al", "2b", 0, 0.5, 0.7423]]}}, "notes_on_the_results": {"notes": ["Another structure of this formula, one from Alexandria in space group Cmcm, lies 75 meV per atom below the crystal. That structure has a formation energy of −0.165 eV per atom and 36.9 Å³ per atom, and is listed with 8 atoms in its primitive cell. On its own mesh of k-points, that structure's gap is zero in r²SCAN.", "The magnetic order is undecided, since the lowest states are too close to rank with confidence. DFT often gives a metal weak moments that the real one lacks, so this one's may not be real."]}, "run_times": {"relaxation_and_ground_state": ["The learned potential PET-MAD, first guess at the structure, which DFT may not use (4 atoms): 8 s on 4 vCPUs (AMD EPYC).", "r²SCAN single point, 8 runs: from 4 s (4 atoms, 240 k-points, light settings) to 22 s (8 atoms, 120 k-points, spin-polarised, light settings) on 4 vCPUs (AMD EPYC), summing to 77 s.", "r²SCAN single point, 2 runs (8 atoms, spin-polarised, light settings): 10 s (120 k-points) and 20 s (144 k-points) on 16 vCPUs (Intel Xeon).", "r²SCAN relaxation, 3 runs (4 atoms, 7 steps): from 13 s (300 k-points, spin-polarised) to 1.8 min (1,536 k-points, spin-polarised) on 16 vCPUs, summing to 2.5 min.", "r²SCAN single point with band energies (4 atoms, 1,536 k-points, bands at 249 k-points, spin-polarised): 31 s on 16 vCPUs (Intel Xeon).", "Together these used 61 vCPU-minutes."]}}